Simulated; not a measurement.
{"formula": "BaRhIn3", "space_group": "Pnma", "property": "orbital make-up of the electronic states", "method": {"name": "r²SCAN, with Löwdin's projections of the states", "program": "our DFT code", "known_error": "In our tests on 61 crystals, our DFT code and VASP agreed within 0.05 eV on a centre and 1 point on a share nine times in ten, but another choice of orbitals often changes a share by 10 to 60% of itself, and typically moves a centre by 0.1 eV, or by 0.3 for an early metal's d and 0.7 for a metal's p."}, "notes": ["Our DFT code projects the states on free atoms' orbitals, made orthogonal by Löwdin's method, and our own script averages over energy, so counts and shares are approximate.", "A shell's centre is the mean energy of the middle 80% of its filled states, over all its element's atoms, and its marks are the means around their 10% and 90% points. Its count includes its share of the bonds, so a formally empty shell has one too.", "Energies are from the Fermi level, and states are counted down to −12 eV, or −17 for Ba 5p, In 5s and In 5p. A shell may have gaps between its marks, so its centre is a mean and needn't be a level. Weight in a distant band can pull a mark far out, and the centre too.", "Densities of states are of both spins, and are converged to about 5%, except beside narrow peaks and in dips. Those at the Fermi level are averaged over about 0.1 eV, so beside a steep edge they take in its tail.", "The rest of the states lies in shells that aren't named, such as most elements' outer s, or in no orbital, as between the atoms. Most metals' empty p shells aren't projected on, so their neighbours' counts and shares take in part of that weight.", "The empty d shell of Ba is projected on for the shares, and not for the counts.", "The d shell of Ba is wide enough to take in part of the neighbours' states, so its weight at the Fermi level can be too high.", "These states are calculated without spin–orbit coupling, which would split Ba 5p and In 5p."], "values": {"filled_shells": {"Ba 5p": {"electrons_per_atom": 5.9, "centre_eV": -13.79, "lower_mark_eV": -14.2, "upper_mark_eV": -13.2}, "Rh 4d": {"electrons_per_atom": 8.5, "centre_eV": -2.14, "lower_mark_eV": -3.6, "upper_mark_eV": -0.9}, "In 5s": {"electrons_per_atom": 1.2, "centre_eV": -5.4, "lower_mark_eV": -7.9, "upper_mark_eV": -1.9}, "In 5p": {"electrons_per_atom": 2.2, "centre_eV": -2.65, "lower_mark_eV": -7.3, "upper_mark_eV": -0.4}}, "states_at_the_fermi_level_per_eV_per_atom": 0.54, "mean_states_per_eV_per_atom_in_ranges_from_the_fermi_level": {"−1.5 to 0 eV": 0.66, "−0.3 to 0 eV": 0.52, "0 to 0.3 eV": 0.56, "0 to 1.5 eV": 0.43}, "shares_at_the_fermi_level_percent": {"In 5p": 47, "Rh 4d": 21, "Ba 5d": 20, "In 5s": 6, "the rest": 6}, "states_at_the_fermi_level_per_eV_per_atom_of_its_element": {"Ba 5d": 0.55, "Rh 4d": 0.56, "In 5s": 0.052, "In 5p": 0.42}}, "structure": {"cell": {"a": 9.206, "b": 4.598, "c": 12.215}, "sites": [["Ba", "4c", 0.1809, 0.25, 0.0022], ["Rh", "4c", 0.1093, 0.25, 0.3566], ["In", "4c", 0.0543, 0.25, 0.5788], ["In", "4c", 0.3607, 0.25, 0.7229], ["In", "4c", 0.3791, 0.25, 0.2729]], "relaxed_in": "r²SCAN", "starting_structure": "a calculated one from the Alexandria database"}, "ground_state": {"method": "r²SCAN", "program": "our DFT code", "energy_above_hull_meV_per_atom": 57, "magnetic_order": "none"}, "notes_on_the_results": {"notes": ["Within 1.5 eV of the Fermi level the density of states, per eV and atom and averaged over about 0.1 eV, is highest (0.91) at the lower end of that range. Within 1.5 eV of the Fermi level it is lowest (0.29) at the upper end of that range."]}, "run_times": {"this_property": ["Our DFT code, r²SCAN single point with density of states, 2 runs (20 atoms, 96 k-points, 588-point k-mesh for the density of states): 1.9 to 2.5 min each on 16 vCPUs (Intel Xeon).", "Of these, the runs added for the analysis of the shells (methods run: r²SCAN) used 41 vCPU-minutes.", "Of these, the runs added for the analysis of the Fermi level (methods run: r²SCAN) used 31 vCPU-minutes.", "A calculation may also rest on runs that weren't added for it."]}}